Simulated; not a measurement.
{"formula": "Li5TaO5", "space_group": "C2/m", "property": "point defect", "of": {"defect": "Li on Ta's site"}, "method": {"name": "HSE06 supercell at one k-point, with the atoms held where r²SCAN left them after a search in PBEsol, and corrected for its size", "program": "VASP 6.6.1, with our DFT code for the band gap and the permittivities, and pydefect 0.10.1 for the correction", "known_error": "This sort of defect wasn't checked systematically, but donors' levels deeper than 0.1 eV were 0.3 eV from measured ones on average, and anion vacancies' 0.5 eV; it binds localised holes less deeply than our study in r²SCAN, by up to 2 eV in the widest gaps."}, "notes": ["Charges from +2 to −4 were calculated, in a supercell of 88 atoms whose images lie 9.7 Å apart. There, at one mean-value k-point, away from Γ, VASP relaxed 33 defect structures with PBEsol, and then, with r²SCAN, the best at each charge that the defect held. A relaxation stops, often at its first step in the second functional, once it is predicted to gain under 4 meV more in the first or 8 meV in the second, and that gain is counted. One that runs out of steps may have up to 50 meV left. The size correction (after Kumagai and Oba) uses a static permittivity of 12 to 33 by axis.", "This Li has no valence electron left to give once the defect's charge is −4, so at 0 the further holes are on the host's atoms. Only the nearest neighbours are listed, so longer bonds may be left out.", "In such a compound of Ta, HSE06's gap may be too wide as well as too narrow, and the levels' depths err with it.", "The remaining notes are on the crystal's structure and ground state.", "In a wide-gap oxide of Ti, V, Nb, Ta, Mo or W, the gap in r²SCAN is typically 0 to 15% below the measured edge of absorption, by our tests."], "caution": "Some of these results are doubtful; see the notes after them.", "values": {"host_band_gap_eV": 5.37, "stable_charges": null, "transition_levels": [{"charges": "+1/0", "above_valence_band_eV": null, "below_conduction_band_eV": null}, {"charges": "0/-1", "above_valence_band_eV": null, "below_conduction_band_eV": null}, {"charges": "-1/-3", "above_valence_band_eV": null, "below_conduction_band_eV": null}, {"charges": "-3/-4", "above_valence_band_eV": 2.81, "below_conduction_band_eV": 2.55}]}, "structure": {"cell": {"a": 9.709, "b": 3.993, "c": 5.794, "beta": 108.64}, "sites": [["Li", "2a", 0, 0, 0], ["Li", "4i", 0.2856, 0, 0.1535], ["Li", "4i", 0.3081, 0, 0.6393], ["Ta", "2c", 0, 0, 0.5], ["O", "2d", 0, 0.5, 0.5], ["O", "4i", 0.1459, 0, 0.3265], ["O", "4i", 0.1569, 0, 0.8177]], "relaxed_in": "r²SCAN", "starting_structure": "a calculated one from the Materials Project"}, "ground_state": {"method": "r²SCAN", "program": "our DFT code", "energy_above_hull_meV_per_atom": 4, "magnetic_order": "none"}, "notes_on_the_results": {"notes": ["VASP then ran HSE06 on seven of the defect's structures and on the perfect cell, with the atoms held. Those are the states that were stable in r²SCAN or might become so, and the hybrid hasn't tested any other charge. The valence-band top is the perfect cell's highest level, moved by r²SCAN's step from its k-point to the true top, and the gap of 5.4 eV is HSE06's by our DFT code. These values leave out spin–orbit coupling, which narrows the ground state's gap by 0.05 eV.", "The study in r²SCAN has these doubts. At a charge of +1, but for the move of the valence-band top to HSE06's, holes are bound hardly more deeply than in the perfect crystal, if at all, and may lie on the host. So that charge isn't counted. At a charge of −2 the second hole comes out 1.42 eV less deep than the first, but from plain r²SCAN, which tends to spread such carriers. So that charge may well lie lower, and its energy and levels aren't settled. That charge may be the lowest in mid-gap, so the energy there isn't settled. By this method a hole also traps itself in the perfect crystal, by 0.81 eV, so no more than the rest of its depth binds it to the defect. Whether a charge more positive than −2 is stable isn't known, since that turns on an energy that this method can't give. The hybrid ran only on its structures, so a level beside a charge of +1 and −2 isn't settled here either.", "As the Fermi level rises through the gap, the defect's charge seems to go from +1 to 0, then −1, then −3, then −4. (+1/0) isn't settled, and came out 1.33 eV above the valence-band top and 4.03 eV below the conduction-band bottom. (0/−1) isn't settled, and came out 1.97 eV above the valence-band top and 3.39 eV below the conduction-band bottom. (−1/−3) isn't settled, and came out 2.39 eV above the valence-band top and 2.97 eV below the conduction-band bottom. It takes more than one electron at once, but there the charge −2 lies 0.09 eV higher, so near that a negative U isn't shown. (−3/−4) lies 2.81 eV above the valence-band top and 2.55 eV below the conduction-band bottom.", "Counting from the valence-band top, the study from r²SCAN's energies, in the same gap, has (+1/0) at 1.53 eV; (0/−1) at 1.69 eV; (−1/−2) at 2.02 eV; (−2/−3) unsettled at 2.04 eV; (−3/−4) at 3.46 eV. That study's energy at a charge of −3 isn't plain r²SCAN's, whose self-interaction tends to spread a carrier. The trapped hole's energy is taken from its orbital, as calculated in the same structure without that carrier. Not all of that study's levels are settled.", "At a charge of −4, it has 6 O at 2.06 to 2.19 Å, where Ta had 6 O at 1.99 Å. At a charge of −3, with one unpaired electron and 89% of the atoms' spin on two O, it has 6 O at 2.02 to 2.20 Å and 1 Li at 2.43 Å, where Ta had 6 O at 1.99 Å. At a charge of −1, with one unpaired electron and 77% of the atoms' spin on two O, it has 5 O at 1.91 to 2.29 Å, where Ta had 6 O at 1.99 Å (of which 1 O is now 2.34 Å away), and lies 0.3 Å off the site, and one O atom has moved 2.1 Å off its site, and two O have formed a bond of 1.38 Å. At a charge of 0, it has 5 O at 1.88 to 2.23 Å, where Ta had 6 O at 1.99 Å (of which 1 O is now 2.57 Å away), and lies 0.4 Å off the site, and one O atom has moved 2.2 Å off its site, and two O have formed a bond of 1.46 Å. At a charge of +1, with one unpaired electron and 91% of the atoms' spin on two O, it has 5 O at 1.90 to 2.12 Å, where Ta had 6 O at 1.99 Å (of which 1 O is now 2.46 Å away), and lies 0.3 Å off the site, and one O atom has moved 2.2 Å off its site, and two O have formed a bond of 1.46 Å.", "At a charge of −1, HSE06 leaves a force of 1.1 eV/Å, net of any in the perfect cell, on an atom, so that state might gain up to some tenths of an eV by relaxing. With self-interaction taken out, the study in r²SCAN traps a hole 3.46 eV from the valence-band top, at a charge of −3. Methods can differ by half an eV or more on such a carrier, even on one structure.", "The remaining notes are on the crystal's structure and ground state.", "Learned potentials relaxed some other structures of this formula and put them higher, and DFT didn't calculate them, so one may still be lower."]}, "run_times": {"this_property": ["Our DFT code, r²SCAN single point (11 atoms, 100 k-points): 6 s on 4 vCPUs (AMD EPYC).", "Our DFT code, HSE06 single point with band energies (11 atoms, 50 k-points, bands at 5 k-points): 25 s on 16 vCPUs (AMD EPYC).", "Our DFT code, r²SCAN single point with band energies (11 atoms, 240 k-points, bands at 4 k-points): 8 s on 4 vCPUs (AMD EPYC).", "Our DFT code, r²SCAN DFPT Γ-point phonons, permittivity and Born charges with their ground state (11 atoms, 100 k-points, further k-points of its own for the field's response): 19 s on 16 vCPUs (AMD EPYC).", "pydefect, finite-size charge corrections, 48 runs: 2 to 7 s each on 4 vCPUs, summing to 2.4 min.", "Its runs, timed or not, include those on the perfect crystal, and the semilocal search for the defect's structures."]}}